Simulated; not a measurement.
{"formula": "BiCu3Ni4O12", "space_group": "Im-3", "property": "relaxed structure and formation energy", "method": {"name": "r²SCAN+U (U = 3 eV on Cu and 2.4 eV on Ni)", "program": "dft", "known_error": "On oxides, oxysalts and halides of mono- and divalent Cu in our tests, each left out of the fit of its elements' energies, it missed measured formation enthalpies by 0.02 eV per atom on average. Its competing phases and elements may have used any of our builds. Put on one zero, their energies agreed within 0.13 meV per atom in nine of ten, but about one magnetic run in fifty ended in another state."}, "notes": ["A learned potential took the relaxation's first steps, and DFT finished it. No distortion of lower symmetry was looked for, except any that an order of spins or orbitals brings, so the crystal may be unstable against one.", "The values with spin–orbit coupling rest on a further run, with no atom moved and the spins started along c. All the others leave it out. In our tests on four compounds of Pb, formation energies lay 0.12 eV per atom below measured enthalpies on average without the coupling, and 0.03 below with it.", "The hull is built from a list of measured and predicted phases of these elements, in the same method. Most of those were relaxed by a learned potential and then loosely by DFT, which in a few left the potential's cell as it was.", "The energies of the metals with a U, and of O₂, F₂ and Cl₂, each have a shift that is fitted to measured formation enthalpies.", "The states at the Fermi level are averaged over about 0.1 eV.", "The formation energy is relative to rhombohedral Bi, Cu's fitted energy, Ni's fitted energy and O₂'s fitted energy.", "Our list of phases has no other structure of this formula, so none was compared.", "r²SCAN+U can choose the wrong magnetic order, or give one to a crystal that really has none."], "caution": "Some of these results are doubtful; see the notes after them.", "structure": {"cell": {"a": 7.234}, "sites": [["Bi", "2a", 0, 0, 0], ["Cu", "6b", 0, 0.5, 0.5], ["Ni", "8c", 0.25, 0.25, 0.25], ["O", "24g", 0, 0.1735, 0.3107]], "relaxed_in": "r²SCAN+U (U = 3 eV on Cu and 2.4 eV on Ni)", "before_relaxation": {"source": "a calculated one from the Alexandria database", "space_group": "Im-3", "cell": {"a": 7.332}, "sites": [["Bi", "2a", 0, 0, 0], ["Cu", "6b", 0, 0.5, 0.5], ["Ni", "8c", 0.25, 0.25, 0.25], ["O", "24g", 0, 0.1709, 0.3111]]}}, "values": {"formation_energy_eV_per_atom": -0.868, "energy_above_hull_meV_per_atom": 56, "band_gap_eV": 0.0, "states_at_fermi_level_per_eV_per_atom": 0.18, "unenhanced_sommerfeld_coefficient_mJ_per_K2_per_mol_of_atoms": 0.42, "density_g_per_cm3": 7.25, "volume_Å3_per_atom": 9.47, "magnetic_order": "ferromagnetic", "kind_of_order_is_decided_in_this_method": true, "net_moment_μB_per_formula_unit": 4.0, "formation_energy_with_spin_orbit_eV_per_atom": -0.841, "band_gap_with_spin_orbit_eV": 0.0, "states_at_fermi_level_with_spin_orbit_per_eV_per_atom": 0.18, "dimensions_of_bonding": 3, "is_polar": false, "nearest_neighbours_Å": {"Cu–O": 1.86, "Ni–O": 1.94, "Bi–O": 2.57}, "neighbours": {"Bi": "12 O at 2.57 Å [BiO₁₂ icosahedron]", "Cu": "4 O at 1.86 Å [CuO₄ square, angles 85 to 95°]", "Ni": "6 O at 1.94 Å [NiO₆ octahedron]", "O": "1 Cu at 1.86 Å, 2 Ni at 1.94 Å and 1 Bi at 2.57 Å"}, "shortest_distances_of_other_pairs_Å": {"Bi–Ni": 3.13, "Cu–Ni": 3.13, "Bi–Cu": 3.62, "Cu–Cu": 3.62, "Ni–Ni": 3.62}, "lowest_mixture_of_other_formulas": [{"formula": "Ni7O8", "space_group": "Fm-3m", "share_of_atoms": 0.429, "formation_energy_eV_per_atom": -1.166, "structure_is_from": "our own calculations"}, {"formula": "CuO", "space_group": "C2/c", "share_of_atoms": 0.3, "formation_energy_eV_per_atom": -0.813, "structure_is_from": "the Materials Project"}, {"formula": "BiO2", "space_group": "C2/c", "share_of_atoms": 0.15, "formation_energy_eV_per_atom": -1.199, "structure_is_from": "the Materials Project"}, {"formula": "O2", "share_of_atoms": 0.121}], "energy_above_that_mixture_meV_per_atom": 56}, "notes_on_the_results": {"notes": ["Through its 12 O, Bi shares faces with 8 Ni, and edges with 6 Cu. Through its 4 O, Cu shares edges with 2 Bi, and corners with 8 Ni. Through its 6 O, Ni shares faces with 2 Bi, and corners with 6 Cu and 6 Ni (Ni–O–Ni 137°).", "The relaxed crystal is itself among the listed phases, one from Alexandria.", "The Ni ions lie on a symmetry axis and, by a rough count from the net moment, may have their d level partly filled, and no run started from a Jahn–Teller distortion that alternates from ion to ion. So r²SCAN+U could have missed a gap that needs such a distortion, or an order of the orbitals or charges.", "Occupations of the d shells' natural orbitals, out of 1 for each spin, with U = 3 eV on Cu and 2.4 eV on Ni: Cu, majority 0.99 × 3, 0.98, 0.70 and minority 0.99 × 3, 0.98, 0.58; Ni, majority 1.00, 0.99 × 2, 0.84 × 2 and minority 1.00, 0.99 × 2, 0.25 × 2.", "The electrons with a U may settle in several states, and this is the lowest that a search found in this cell.", "The crystal comes out as a metal with its U, which suits insulators: a U favours moments, and an order of charges or orbitals that would open a gap can be missed."]}, "run_times": {"relaxation_and_ground_state": ["The learned potential PET-OMat, first guess at the structure, which DFT may not use (20 atoms): 11 s on 4 vCPUs (AMD EPYC).", "r²SCAN+U single point, 22 runs (20 atoms): from 9 s to 49 s (both of those: 4×4×4 k-mesh, spin-polarised) on 4 vCPUs (AMD EPYC), summing to 7.8 min.", "r²SCAN+U single point, 13 runs (spin-polarised): from 13 s (20 atoms, 6×6×6 k-mesh, light settings) to 4.0 min (80 atoms, 128 k-points) on 16 vCPUs (AMD EPYC), summing to 14 min.", "r²SCAN+U search for the lowest filling of the orbitals, 3 runs (20 atoms, 3×3×3 k-mesh, spin-polarised, light settings): 16 to 17 s each on 4 vCPUs (AMD EPYC), summing to 49 s.", "r²SCAN+U relaxation, 5 runs (spin-polarised): from 16 s (20 atoms, 6×6×6 k-mesh, 5 steps) to 2.0 min (40 atoms, 100 k-points, 8 steps) on 16 vCPUs (AMD EPYC), summing to 6.7 min.", "r²SCAN+U single point with band energies, 2 runs (20 atoms, 8×8×8 k-mesh, spin-polarised): 18 s (bands at 25 k-points) and 33 s (bands at 90 k-points) on 16 vCPUs (AMD EPYC).", "r²SCAN+U single point with density of states (20 atoms, 5×5×5 k-mesh, 10×10×10 k-mesh for the density of states, spin-polarised): 14 s on 16 vCPUs (AMD EPYC).", "r²SCAN+U+SOC single point with density of states (20 atoms, 5×5×5 k-mesh, 10×10×10 k-mesh for the density of states): 94 s on 16 vCPUs (AMD EPYC).", "Together these used 6.8 vCPU-hours."]}}